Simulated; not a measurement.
{"formula": "BiCu2VO6", "space_group": "P-1", "property": "magnetic ground state among collinear orders", "method": {"name": "r²SCAN+U (U = 3 eV on Cu and 1 eV on V)", "program": "dft", "known_error": "It can choose the wrong order, or give one to a crystal that really has none, and on three antiferromagnets of divalent Cu in our tests, r²SCAN with a U made the strongest coupling 1.3 to 1.9 times the measured one. Its competing phases and elements may have used any of our builds. Put on one zero, their energies agreed within 0.13 meV per atom in nine of ten, but about one magnetic run in fifty ended in another state."}, "notes": ["The moments are spins alone, and a site's is that within a sphere whose radius is about 0.4 of its atom's shortest bond.", "A label such as Cu1 counts that element's sites, in the structure's order.", "The values with spin–orbit coupling rest on a further run, with no atom moved and the spins started along c. All the others leave it out.", "In our tests on ten oxides and oxychlorides of divalent Cu, the gap in r²SCAN with a U missed measured ones by 0.4 eV on average, and was from 1.0 too narrow to 0.4 too wide.", "Where Cu is beyond divalent, the gap and the moments can be false: r²SCAN with a U gave both to LaCuO₃, whose films are paramagnetic metals (Wang et al., arXiv:2504.07369, 2025)."], "caution": "Some of these results are doubtful; see the notes after them.", "values": {"magnetic_order": "ferrimagnetic", "kind_of_order_is_decided_in_this_method": true, "net_moment_μB_per_formula_unit": 0.0, "site_moments_μB": {"Cu1": 0.7, "Cu5": -0.7, "Cu2": [0.7, -0.7], "Cu6": [0.7, -0.7], "Cu4": [0.68, -0.68], "Cu3": [0.67, -0.67], "O7": [0.13, -0.13], "O3": [0.13, -0.01], "O9": [0.02, -0.13], "O18": [0.04, -0.04], "O6": [0.05, -0.05]}, "with_spin_orbit": {"sizes_of_spin_moments_μB": {"Cu": 0.69}}, "without_it_on_the_same_k_points": {"sizes_of_spin_moments_μB": {"Cu": 0.69}}, "list_of_orders": [{"order": "spins opposed in all of the Cu–Cu pairs at 2.81 Å, all at 3.10 Å, none at 3.13 Å, all at 4.98 Å and none at 5.01 Å", "energy_meV_per_magnetic_atom": -16.2}, {"order": "spins opposed in all of the Cu–Cu pairs at 2.81 Å, all at 3.10 Å, none at 3.13 Å, all at 4.98 Å and all at 5.01 Å", "energy_meV_per_magnetic_atom": -16.2}, {"order": "the ground state's order (spins opposed in all of the Cu–Cu pairs at 2.81 Å, 2/3 at 3.10 Å, none at 3.13 Å, all at 4.98 Å and half at 5.01 Å)", "energy_meV_per_magnetic_atom": -16.1}, {"order": "spins opposed in all of the Cu–Cu pairs at 2.81 Å, 1/3 at 3.10 Å, none at 3.13 Å, all at 4.98 Å and none at 5.01 Å", "energy_meV_per_magnetic_atom": -16.1}, {"order": "parallel spins", "energy_meV_per_magnetic_atom": 0}]}, "structure": {"cell": {"a": 7.806, "b": 9.018, "c": 12.849, "alpha": 90.78, "beta": 107.67, "gamma": 115.41}, "sites": [["Bi", "2i", 0.0809, 0.0335, 0.1542], ["Bi", "2i", 0.0997, 0.7087, 0.4681], ["Bi", "2i", 0.1294, 0.4088, 0.8352], ["Cu", "2i", 0.232, 0.4651, 0.3606], ["Cu", "2i", 0.2381, 0.821, 0.0248], ["Cu", "2i", 0.2431, 0.1763, 0.7006], ["Cu", "2i", 0.3527, 0.8244, 0.2958], ["Cu", "2i", 0.3873, 0.5217, 0.6325], ["Cu", "2i", 0.4092, 0.1889, 0.9799], ["V", "2i", 0.2849, 0.8507, 0.7692], ["V", "2i", 0.3142, 0.154, 0.4621], ["V", "2i", 0.3257, 0.4908, 0.1242], ["O", "2i", 0.0366, 0.7891, 0.7321], ["O", "2i", 0.0821, 0.3552, 0.0738], ["O", "2i", 0.1324, 0.6236, 0.3118], ["O", "2i", 0.1547, 0.8153, 0.1558], ["O", "2i", 0.1655, 0.4902, 0.4935], ["O", "2i", 0.1765, 0.1482, 0.5421], ["O", "2i", 0.1797, 0.0103, 0.0016], ["O", "2i", 0.1821, 0.9861, 0.3565], ["O", "2i", 0.183, 0.3622, 0.6831], ["O", "2i", 0.1999, 0.1884, 0.8439], ["O", "2i", 0.3273, 0.7198, 0.7001], ["O", "2i", 0.3618, 0.6724, 0.0656], ["O", "2i", 0.3784, 0.8557, 0.9131], ["O", "2i", 0.3862, 0.3425, 0.4113], ["O", "2i", 0.3962, 0.0506, 0.732], ["O", "2i", 0.4088, 0.5389, 0.2698], ["O", "2i", 0.4634, 0.4091, 0.092], ["O", "2i", 0.4713, 0.8469, 0.4548]], "relaxed_in": "r²SCAN+U (U = 3 eV on Cu and 1 eV on V)", "starting_structure": "a calculated one from the Materials Project"}, "ground_state": {"method": "r²SCAN+U", "program": "dft", "energy_above_hull_meV_per_atom": 23}, "notes_on_the_results": {"notes": ["By their coarse meshes of k-points, the list's energies can be several meV off.", "The crystal's relaxation moved far from the starting structure.", "The crystal's relaxation began in space group C2/m with 60 atoms in the primitive cell, and didn't keep that symmetry.", "Its opposed Cu moments are equal, as in an antiferromagnet, and it counts as ferrimagnetic only because no symmetry relates their sites. Spins are opposed in all of the Cu2–Cu6 pairs at 2.81 Å and in all of the Cu1–Cu5 pairs at 2.90 Å.", "This is the lowest state found from 55 collinear starts. The list's distances and energies, per Cu, are from rougher runs with fewer k-points, on the structure to which parallel spins first relaxed. With the two compared states relaxed and with the full k-points, this state lies 16.4 meV per Cu below parallel spins. The order that is lowest in the list ends 6.2 meV per Cu above this one. It seems to lack the change of structure that this one has. So that difference may be no coupling of the spins, and the pattern of the opposed spins is in doubt. The list leaves out further states, from −16.0 up.", "Parallel spins gain 6.8 meV per Cu by a distortion that changes the crystal's symmetry, to which an opposed order led, and the comparison allows for that.", "The electrons with a U may settle in several states, and this is the lowest that a search found in this cell."]}}